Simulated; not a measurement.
{"step": "cyclo[CH(O)CHCH2CH2CHCH]* → cyclo[CH(O)CHCH2CHCHCH]* + H*", "face": "Rh(211)", "about": "Part of a network of reactions for the thermal atomic layer deposition of Rh on itself. The slab was cut from the crystal at rev-vdW-DF2's lattice (a = 3.811 Å), and is 8.4 Å thick, with its lowest 50% of atoms held. It has (111) terraces three atoms wide, between (100) steps. In rev-vdW-DF2's tests of this slab with Cl, CO and an adatom, a finer k-mesh than the energies' moved an energy of adsorption by up to 0.02 eV (1.3%), a wider cell (where the site was the same) by 0.006 eV (0.4%), and more held layers by 0.03 eV (1.7%), where the percentages are of those energies' mean size. The clean slab has no moment in rev-vdW-DF2, but r²SCAN+rVV10 has a magnetic state that is 2 meV an atom lower, which isn't used.", "method": "Plane-wave PAW DFT in our DFT code. rev-vdW-DF2 made the structures and vibrations, from starts that learned potentials proposed, and r²SCAN+rVV10, optB88-vdW and RPBE are single points on those structures. optB88-vdW is close kin to rev-vdW-DF2, so their agreement shows little, and RPBE has no dispersion, so it binds large fragments too weakly. A star marks what is adsorbed. Each fragment is alone in its cell on a clean face, where a film that grows is crowded and rough. Energies are electronic, with no zero-point energy unless they say so. The slab is Rh72, with its lowest 36 atoms held, in a cell of 1.07 nm² by 25 Å, with a dipole correction. Its k-mesh is 2×2 shifted for structures and 3×3 for energies, which are extrapolated from a Gaussian smearing of 0.2 eV. Each energy had a search for lower electronic states. rev-vdW-DF2's also tested for a magnet, and the other methods have spin only where it found one. Wavenumbers are with the slab held still, so by the reduced mass the stretch of a bond to one of its atoms is too low, by up to about half where that atom is much the lighter. Reactants and products are each at their lowest found, and apart, from runs that aren't among those timed here. Atoms count as bonded within 1.22 times the sum of their covalent radii plus 0.1 Å, and hollows of different stacking aren't told apart.", "search": "The learned potential PET-MAD began 18 scans and 40 guesses with the bonds half made, and refined the lowest, which it also tried at 24 other places. Another learned potential climbed from 32 copies of the lowest tops. DFT tried 2 of the lowest paths, and a lower one may exist. Moves between sites and conformers are taken to be faster than the step. One calculator jumped between all these structures, which is the likely cause of any warning on its trajectory's energy.", "known_errors": ["Against 15 barriers of small molecules on Ru, Rh, Ir and NiAl, derived from measurements (three are those of functionals that match molecular beams, one of them RPBE), the mean absolute error was 0.41 eV (46% of the mean size) in rev-vdW-DF2, 0.50 (55%) in r²SCAN+rVV10, 0.35 (39%) in optB88-vdW and 0.16 (18%) in RPBE. On average rev-vdW-DF2 put the 7 from the gas 0.56 eV (77%) too low, the 5 splittings on the surface 0.29 eV (31%) too low and the 3 recombinations 0.28 eV (22%) too high. In rev-vdW-DF2, 29 differences between them of over 0.2 eV (0.87 on average) were 58% off, and 86% had the right sign. So rev-vdW-DF2 missed our pass mark (0.2 eV and 25%, with differences under 50% off and 85% right in sign). RPBE met it. Trends between faces are barely tested. No measured case had a halogen, a precursor or a large ligand, or was on Mo or a silicide.", "A random 162 steps were searched again on PET-MAD alone, about three times as hard and from another seed. In rev-vdW-DF2 its top was over 0.1 eV lower (about 14% of a typical barrier) in 24, and that much higher in 11. Only 10 of the lower ones were converged saddles that lead to the products, and those were at most 0.5 eV lower.", "As a test of the program alone, VASP made r²SCAN+rVV10 single points on the same structures for 1099 steps of smaller fragments without spin. Its barriers differed from our DFT code's by a mean 0.004 eV (0.6% of their mean size), and by at most 0.03."], "outcome": "The top is a saddle that was converged on DFT's forces, with a negative curvature along its mode. DFT relaxations from its two sides gave the structures before and after it. Those could stop at 0.05 eV/Å, so either may be a shelf and no true minimum.", "top_above_the_reactants_eV": {"rev-vdW-DF2": 0.26, "r²SCAN+rVV10": 0.15, "optB88-vdW": 0.37, "RPBE": 0.66, "range": "0.51 eV, 142% of their mean size (0.22 eV without RPBE)"}, "reaction_energy_eV": {"rev-vdW-DF2": -0.55, "r²SCAN+rVV10": -0.61, "optB88-vdW": -0.49, "RPBE": -0.41, "range": "0.20 eV, 39% of their mean size (0.12 eV without RPBE)", "signs": "agree"}, "rates": {"about": "By transition-state theory, at kT/h over the highest in free energy of the top and the two sides, with no tunnelling, diffusion or count of equivalent paths. Where two fragments meet, a constant is per site, and is to be multiplied by both coverages. The adsorbate's atoms vibrate harmonically on a rigid slab, with imaginary modes and those under 50 cm⁻¹ raised to that, which understates the entropy of what is loosely bound.", "°C": [200, 300, 400], "forward": {"rev-vdW-DF2_zero_point_change_to_the_top_eV": -0.12, "rev-vdW-DF2_prefactor_over_the_top_at_300_°C_per_s": "2.6e+12", "log10_rate_constant_per_s": {"rev-vdW-DF2": [10.9, 11.2, 11.4], "r²SCAN+rVV10": [12.0, 12.1, 12.2], "optB88-vdW": [9.8, 10.3, 10.6], "RPBE": [6.6, 7.7, 8.4], "range": [5.4, 4.4, 3.8], "range_without_RPBE": [2.2, 1.8, 1.6]}}, "backward": {"rev-vdW-DF2_zero_point_change_to_the_top_eV": 0.01, "rev-vdW-DF2_prefactor_over_the_top_at_300_°C_per_s": "3.0e+12", "log10_rate_constant_per_s": {"rev-vdW-DF2": [3.8, 5.3, 6.4], "r²SCAN+rVV10": [4.3, 5.7, 6.7], "optB88-vdW": [3.2, 4.8, 6.0], "RPBE": [1.0, 3.0, 4.4], "range": [3.3, 2.7, 2.3], "range_without_RPBE": [1.1, 0.9, 0.7]}}}, "in_rev-vdW-DF2": {"apart": {"cyclo[CH(O)CHCH2CH2CHCH]*": "O to 1 Rh; C to 1 Rh (×3)", "H*": "H to 2 Rh", "cyclo[CH(O)CHCH2CHCHCH]*": "O to 1 Rh; C to 1 Rh (×3); C to 2 Rh"}, "along_the_path": {"before": {"eV_against_the_top_on_the_structures_mesh": -0.01, "parting_C8–H10_Å": 1.24, "bonded": "O to 2 Rh; C to 1 Rh (×4); H to 1 Rh"}, "top": {"eV_against_the_top_on_the_structures_mesh": 0.0, "parting_C8–H10_Å": 1.38, "bonded": "O to 2 Rh; C to 1 Rh (×4); H to 1 Rh"}, "after": {"eV_against_the_top_on_the_structures_mesh": -0.53, "parting_C8–H10_Å": 2.57, "bonded": "O to 2 Rh; C to 1 Rh (×4); H to 2 Rh"}}, "at_the_top": {"bonds_to_the_slab_Å": {"O1–Rh(s)": [2.06, 2.11], "C4–Rh(s)": [2.12], "C6–Rh(s)": [2.21], "C8–Rh(s)": [2.29], "H10–Rh(s)": [1.73], "C14–Rh(s)": [2.12]}, "own_bonds_Å": {"O1–C2": 1.44, "C2–C4": 1.53, "C4–C6": 1.47, "C6–C8": 1.46, "C8–H10": 1.38, "C8–C11": 1.53, "C2–C14": 1.52, "C11–C14": 1.52}, "bader_charge_e": -0.65, "bader_charges_e": {"O1": -0.96, "C2": 0.49, "C4": -0.08, "C6": -0.1, "C8": -0.05, "C11": 0.05, "C14": -0.1}, "work_function_eV": {"clean": 5.15, "with_it": 4.28}, "d_band_centre_of_the_bonded_atoms_when_clean_eV": -1.76, "largest_move_of_a_slab_atom_Å": 0.14, "wavenumbers_cm-1": "500i 107 124 166 261 326 344 349 419 438 490 525 569 643 697 784 822 830 848 889 923 926 969 1011 1026 1051 1110 1129 1152 1194 1235 1243 1284 1295 1318 1341 1407 1590 2793 2850 2922 2929 2956 2982 3001", "structure_Å": "O1 0.00 0.00 0.66; C2 0.46 1.02 1.55; H3 0.22 0.65 2.57; C4 1.97 1.15 1.40; H5 2.52 0.24 1.72; C6 2.61 2.40 1.83; H7 3.62 2.30 2.26; C8 1.84 3.58 2.24; H9 2.30 4.14 3.06; H10 1.85 4.66 1.38; C11 0.33 3.36 2.38; H12 -0.21 4.32 2.32; H13 0.15 2.96 3.40; C14 -0.20 2.38 1.34; H15 -1.29 2.28 1.42; Rh(s) -0.05 0.48 -1.35; Rh(s) -1.55 -1.29 0.06; Rh(s) 2.40 1.29 -0.67; Rh(s) 2.69 3.80 0.13; Rh(s) 0.21 3.02 -0.63"}}, "run_times": ["a search for a fragment's poses with the learned potential PET-MAD (87 atoms): 669 s on 16 vCPUs (AMD EPYC).", "a search for a step's saddles with the learned potential PET-MAD (87 atoms): 607 s on 16 vCPUs (Intel Xeon).", "rev-vdW-DF2 search for a saddle and its ends in our DFT code, with the learned potential PET-MAD choosing the steps (87 atoms): 705 s on 16 vCPUs (AMD EPYC).", "rev-vdW-DF2 relaxation of a slab in our DFT code (72 atoms): 34 s on 16 vCPUs (AMD EPYC).", "rev-vdW-DF2 single point on a slab in our DFT code, with a search for lower electronic states, 3 runs (72 to 87 atoms): 25 to 418 s each on 16 vCPUs (AMD EPYC).", "r²SCAN+rVV10 single point on a slab in our DFT code, with a search for lower electronic states, 2 runs (72 to 87 atoms): 122 to 279 s each on 16 vCPUs (AMD EPYC, Intel Xeon).", "optB88-vdW single point on a slab in our DFT code, with a search for lower electronic states, 2 runs (72 to 87 atoms): 38 to 113 s each on 16 vCPUs (AMD EPYC).", "RPBE single point on a slab in our DFT code, with a search for lower electronic states, 2 runs (72 to 87 atoms): 29 to 77 s each on 16 vCPUs (AMD EPYC, Intel Xeon).", "searches for saddles and their ends with a learned potential, and not DFT (87 atoms): 19 s on one shared H100.", "rev-vdW-DF2 force constants of an adsorbate by finite differences in our DFT code, 3 runs (87 atoms): 458 to 758 s each on 16 vCPUs (AMD EPYC, Intel Xeon)."]}